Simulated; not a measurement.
{"formula": "LiBa2Al(CN2)4", "space_group": "P2_12_12_1", "property": "band gap under pressure", "method": {"name": "r²SCAN, from cells of slightly less and more volume with the shape and atoms relaxed, at 0 K", "program": "dft", "known_error": "In our tests of r²SCAN on nine mostly stiff crystals without moments, the gap's dE/d ln V was on average 1.0 eV from the measured one and its dE/dP 7 meV per GPa, though a soft crystal's error per GPa can be many times that."}, "notes": ["The remaining notes are on the crystal's structure and ground state.", "The gap in r²SCAN is typically 20 to 30% too narrow, by our tests."], "structure": {"cell": {"a": 6.89, "b": 11.814, "c": 11.886}, "sites": [["Li", "4a", 0.034, 0.1261, 0.1696], ["Ba", "4a", 0.2055, 0.8773, 0.4134], ["Ba", "4a", 0.2139, 0.3794, 0.5936], ["Al", "4a", 0.0274, 0.6222, 0.8331], ["C", "4a", 0.1606, 0.4182, 0.8768], ["C", "4a", 0.1597, 0.9236, 0.1107], ["C", "4a", 0.2206, 0.672, 0.6417], ["C", "4a", 0.2344, 0.1802, 0.3645], ["N", "4a", 0.0593, 0.989, 0.0589], ["N", "4a", 0.0744, 0.4978, 0.9246], ["N", "4a", 0.1081, 0.6014, 0.6857], ["N", "4a", 0.1209, 0.1071, 0.3377], ["N", "4a", 0.1459, 0.7471, 0.8958], ["N", "4a", 0.169, 0.2624, 0.0978], ["N", "4a", 0.2378, 0.1438, 0.6656], ["N", "4a", 0.2425, 0.3418, 0.8296]], "relaxed_in": "r²SCAN", "starting_structure": "a calculated one from the Materials Project"}, "values": {"gap_slope_with_pressure_meV_per_GPa": 52.1, "gap_slope_with_log_volume_eV": -2.31, "least_direct_gap_slope_with_log_volume_eV": -2.57, "hydrostatic_bulk_modulus_GPa": 44.4}, "ground_state": {"method": "r²SCAN", "program": "dft", "energy_above_hull_meV_per_atom": 0, "band_gap_eV": 4.59, "magnetic_order": "none"}, "notes_on_the_results": {"notes": ["With 2% less and more volume (steps of 0.02 in ln V), and the shape and atoms relaxed, the pressure changes by +0.93 and −0.84 GPa, which is a bulk modulus of 44.4 GPa. Each 1% of volume changes a by 0.62%, b by 0.12% and c by 0.26%.", "The r²SCAN gap changes by +47 meV when squeezed and by −45 meV when stretched, so dE/d ln V is −2.31 eV and dE/dP is 52.1 meV per GPa.", "The least direct gap changes by +52 meV when squeezed and by −51 meV when stretched, so its dE/d ln V is −2.57 eV and its dE/dP is 57.8 meV per GPa."]}, "run_times": {"this_property": ["r²SCAN relaxation in a fixed cell, 6 runs (64 atoms, 54 k-points): from 51 s (3 steps) to 96 s (4 steps) on 16 vCPUs, summing to 7.6 min.", "r²SCAN single point with band energies, 3 runs (64 atoms, 12 k-points, bands at 21 k-points): 23 to 35 s each on 16 vCPUs, summing to 89 s.", "Together these used 2.4 vCPU-hours."]}}